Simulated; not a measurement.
{"formula": "C28H20N6", "space_group": "P-1", "property": "band gap", "method": {"name": "HSE06, without phonons or spin–orbit coupling, but for the values that name the coupling", "program": "dft", "known_error": ""}, "notes": ["Coordinates of k are in the reciprocal axes of the conventional cell."], "values": {"band_gap_eV": 2.51, "gap_type": "indirect", "valence_top_at": "zone-boundary point k = (0, 0, 0.5)", "conduction_bottom_at": "zone-boundary point k = (0.5, 0.5, 0)", "least_direct_gap_eV": 2.64, "least_direct_gap_at": "zone-boundary point k = (0.5, 0.5, 0)", "band_gap_with_spin_orbit_eV": 2.51}, "structure": {"cell": {"a": 6.949, "b": 8.143, "c": 10.347, "alpha": 79.99, "beta": 77.73, "gamma": 71.41}, "sites": [["C", "2i", 0.0751, 0.2462, 0.1172], ["C", "2i", 0.0736, 0.4083, 0.1474], ["C", "2i", 0.0888, 0.136, 0.4766], ["C", "2i", 0.0968, 0.4918, 0.7736], ["C", "2i", 0.0965, 0.8129, 0.8299], ["C", "2i", 0.1141, 0.8356, 0.4586], ["C", "2i", 0.1806, 0.274, 0.4535], ["C", "2i", 0.2027, 0.9715, 0.4344], ["C", "2i", 0.2579, 0.1394, 0.0318], ["C", "2i", 0.2616, 0.626, 0.1368], ["C", "2i", 0.2634, 0.4672, 0.0913], ["C", "2i", 0.2676, 0.5516, 0.723], ["C", "2i", 0.2664, 0.7131, 0.7507], ["C", "2i", 0.4093, 0.9446, 0.3676], ["H", "2i", 0.0968, 0.3667, 0.7506], ["H", "2i", 0.0951, 0.9398, 0.8497], ["H", "2i", 0.201, 0.7092, 0.4268], ["H", "2i", 0.2283, 0.0246, 0.0103], ["H", "2i", 0.2848, 0.4864, -0.0179], ["H", "2i", 0.3019, 0.2139, 0.9378], ["H", "2i", 0.3923, 0.0932, 0.082], ["H", "2i", 0.3995, 0.4734, 0.6613], ["H", "2i", 0.3964, 0.7627, 0.709], ["H", "2i", 0.4016, 0.3654, 0.117], ["N", "2i", 0.2562, 0.3852, 0.4359], ["N", "2i", 0.2632, 0.7514, 0.1737], ["N", "2i", 0.4222, 0.0744, 0.6855]], "relaxed_in": "r²SCAN+rVV10", "starting_structure": "a measured one from the Crystallography Open Database"}, "ground_state": {"method": "r²SCAN+rVV10", "program": "dft", "energy_above_hull_meV_per_atom": 272, "band_gap_eV": 1.82, "magnetic_order": "none"}, "notes_on_the_results": {"notes": ["Spin–orbit coupling doesn't change the gap in r²SCAN on this structure, and so is taken not to change HSE06's.", "The remaining notes are on the crystal's structure and ground state.", "Its volume ends 9% smaller than in the measured structure from which it began. The calculation leaves out thermal and zero-point expansion."]}, "run_times": {"this_property": ["HSE06 single point with band energies (54 atoms, 18 k-points, bands at 6 k-points): 25 s on 32 vCPUs (Intel Xeon).", "r²SCAN single point, 2 runs (54 atoms): 6 s (18 k-points) and 14 s (90 k-points) on 16 vCPUs (AMD EPYC).", "r²SCAN single point with band energies, 2 runs (54 atoms, 18 k-points): 10 s (bands at 29 k-points) and 14 s (bands at 54 k-points) on 16 vCPUs (AMD EPYC).", "r²SCAN+SOC single point with band energies (54 atoms, 18 k-points, with a search for the band edges over many further k-points): 34 s on 16 vCPUs (AMD EPYC).", "Together these used 34 vCPU-minutes.", "Of these, the runs added for a study of the band edges with spin–orbit coupling (methods run: r²SCAN, r²SCAN+SOC) used 21 vCPU-minutes.", "A calculation may also rest on runs that weren't added for it."]}}